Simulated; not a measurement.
{"formula": "CoNb2O6", "space_group": "Pbcn", "property": "the electronic and static permittivities, Born charges and optical vibrations at Γ", "method": {"name": "the dielectric response, starting from the crystal as relaxed in PBE0", "program": "our DFT code", "run_in": "PBE0", "as_run": ["Our DFT code calculated the response to a field and the vibrations at Γ by perturbation theory in PBE0, for the relaxed crystal, in its magnetic order. The force constants come from a coarser k-mesh than usual, on which soft polar vibrations come out too soft."], "by_quantity": ["birefringence: PBE0, of the electrons alone, at long wavelengths; in size", "refractive index: PBE0, of the electrons alone, at long wavelengths"], "in_general": "Perturbation theory gives the electronic permittivity and, except in most magnets, the Born charges. Where it can't take the ground state's functional, another stands in. Harmonic vibrations give the ions' part. Against measurements, r²SCAN's electronic permittivity was typically 5% off (HSE06's 2%), at worst 31% high or 66% low, and the top frequency 3%. Across 120 crystals, r²SCAN's static permittivity was typically 4% off below 20, and 21% above. Our DFT code gives the electrons' response and force constants. A repeat uses VASP. Our own scripts take slopes where runs give only forces or Berry phases, impose symmetry and sum rules, find the modes, and apply Gonze and Lee's formulas."}, "notes": ["Our DFT code calculated the response to a field and the vibrations at Γ by perturbation theory in PBE0, for the relaxed crystal, in its magnetic order. The force constants come from a coarser k-mesh than usual, on which soft polar vibrations come out too soft."], "values": {"electronic_permittivity": 4.83, "static_permittivity": 24.0, "refractive_index": 2.198, "birefringence": 0.117, "lowest_optical_vibration_at_Γ_in_cm⁻¹": 72, "highest_vibration_at_Γ_without_the_longitudinal_shift_in_cm⁻¹": 903, "highest_vibration_at_Γ_with_the_longitudinal_shift_in_cm⁻¹": 903}, "structure": {"cell": {"a": 14.143, "b": 5.736, "c": 5.032}, "sites": [["Co", "4c", 0, 0.1586, 0.25], ["Nb", "8d", 0.1601, 0.3195, 0.7502], ["O", "8d", 0.0792, 0.1207, 0.9061], ["O", "8d", 0.097, 0.3947, 0.4274], ["O", "8d", 0.2445, 0.374, 0.0799]], "relaxed_in": "PBE0", "starting_structure": "a measured one from the Crystallography Open Database"}, "notes_on_the_results": {"notes": ["Electronic permittivity ε∞, with the ions held: 4.75 along a, 4.62 along b and 5.13 along c, with a mean of 4.83. Well below the gap and above the vibrations, the mean gives a refractive index of 2.198, and the birefringence is 0.117.", "Born charges in e, as means over directions: Co +2.73 (principal values +2.44, +2.44 and +3.32), Nb +6.22 (principal values +5.34, +6.08 and +7.24), O1 −2.30 (principal values −4.29, −1.47 and −1.13), O2 −2.59 (principal values −4.19, −2.43 and −1.13), O3 −2.71 (principal values −4.66, −2.46 and −1.00).", "Static permittivity, with the ions free and the cell held: 18.6 along a, 21.1 along b and 32.4 along c, with a mean of 24.0. Of the 19.2 that the ions add to the mean, 4.83 comes from the vibration at 227 cm⁻¹ (kinetic energy 80% O and 20% Nb), 1.66 from that at 178 cm⁻¹ (50% Co, 30% Nb and 20% O) and 1.57 from that at 231 cm⁻¹ (63% O and 30% Co). The lowest vibration that adds 0.1 or more is at 126 cm⁻¹ (77% Nb and 18% Co), and adds 0.70. The polar vibrations' mean frequency, weighted by what each adds and taken over inverse squares, is 229 cm⁻¹.", "Optical vibrations at Γ, without the longitudinal shift, run from 72 to 903 cm⁻¹, and number 105. The lowest one's kinetic energy is 75% Nb and 24% O, and the highest one's 86% O and 14% Nb. With the field that a long polar wave brings, the polar vibrations reach 902 cm⁻¹ at most, so the highest frequency is still the 903 of one that isn't polar."]}, "run_times": {"this_calculation": ["Our DFT code, PBE0 DFPT Γ-point phonons with their ground state (36 atoms, 12 k-points, spin-polarised): 2.5 h on 32 vCPUs (Intel Xeon).", "Our DFT code, PBE0 single point (36 atoms, 12 k-points, spin-polarised): 73 s on 16 vCPUs (AMD EPYC).", "Our DFT code, PBE0 DFPT permittivity and Born charges with their ground state (36 atoms, 12 k-points, spin-polarised): 19 min on 32 vCPUs (AMD EPYC).", "Together these used 90 vCPU-hours."]}}